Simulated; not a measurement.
{"series": "A free film of a compound in the phase polar orthorhombic (Pca2₁) with (010) faces, 6 layers of cations thick, at +1.5% biaxial strain, bare", "what_changes": "the compound", "about": "These values are gathered from the members' own records, and the series may have further members that aren't given here. A pair of members is compared in the methods that have both. The methods disagree on it if two put it in opposite orders, each by more than any stated margin, and it's otherwise too close to tell if one is within that margin. Signs are counted likewise. A percentage is null where the mean size is within the margin. Agreement between methods doesn't show that they're right.", "quantities": [{"quantity": "the mean surface energy of its two faces, in J/m²", "methods_and_checks": ["Single points, in VASP unless another code is named, on r²SCAN+rVV10 structures that the learned potential PET-MAD searched, at 0 K with static nuclei. One-shot HSE06 is HSE06's energy and levels on r²SCAN+rVV10's orbitals, without self-consistency. r²SCAN+rVV10's bare surface energies, as means over Wulff shapes, against 17 measured on oxides, nearly all by calorimetry on powders: 28% off on average (our mark is 25%), and 7 are too large in size; the changes between them are 79% off (mark 50%), and 37 of 49 go the right way. This missed our marks. The measurements disagree too: monoclinic ZrO2 has 3.45 J/m² by its heat of solution (Radha et al., 2009), and 1.93 by that of adsorbing water (Drazin and Castro, 2015). r²SCAN+rVV10's shifts of the outer atoms, against 18 from diffraction on TiO2, Al2O3, MgO and ZnO: 64% off on average (our mark is 40%), and 12 are too large in size; 16 of 18 have the right sign. This missed our marks. A search with twice the effort, from another seed, found a lower form, by over 0.02 J/m², in 0 of 40 bare films that keep their phase. The largest gain was 0.00 J/m², or 0% of their mean surface energy. The records give the forms so found, but a film with no such start may have missed as much."], "members": [{"member": "HfO2", "note": "A film that we count as having left this phase is 0.31 J/m² lower in r²SCAN+rVV10. Any faces with which it leaves its phase are passed over, so its faces needn't be those that it has at other thicknesses.", "r²SCAN+rVV10": 2.24, "r²SCAN": 1.998, "PBEsol": 1.83, "LDA": 2.034, "one-shot HSE06": 1.855, "HSE06": 1.85}, {"member": "ZrO2", "note": "A film that we count as having left this phase is 0.25 J/m² lower in r²SCAN+rVV10. Any faces with which it leaves its phase are passed over, so its faces needn't be those that it has at other thicknesses.", "r²SCAN+rVV10": 2.01, "r²SCAN": 1.788, "PBEsol": 1.628, "LDA": 1.836, "one-shot HSE06": 1.674, "HSE06": 1.671}, {"member": "Hf0.5Zr0.5O2", "note": "A film that we count as having left this phase is 0.29 J/m² lower in r²SCAN+rVV10. Any faces with which it leaves its phase are passed over, so its faces needn't be those that it has at other thicknesses.", "r²SCAN+rVV10": 2.114, "r²SCAN": 1.882, "PBEsol": 1.721, "LDA": 1.929, "one-shot HSE06": 1.757, "HSE06": 1.753, "PBEsol in Quantum ESPRESSO": 1.729}], "agreement": {"margin": 0.02, "all methods": {"on_each_member's_sign": {"agree": 3, "disagree": 0}, "on_each_pair's_order": {"agree": 3, "disagree": 0}}, "r²SCAN against r²SCAN+rVV10": {"on_each_member's_sign": {"agree": 3, "disagree": 0}, "on_each_pair's_order": {"agree": 3, "disagree": 0}, "mean_difference": -0.232, "mean_absolute_difference_as_percent_of_the_mean_size": 10.9, "mean_absolute_difference_in_changes_between_members_as_percent_of_their_mean_size": 8.7}, "PBEsol against r²SCAN+rVV10": {"on_each_member's_sign": {"agree": 3, "disagree": 0}, "on_each_pair's_order": {"agree": 3, "disagree": 0}, "mean_difference": -0.395, "mean_absolute_difference_as_percent_of_the_mean_size": 18.6, "mean_absolute_difference_in_changes_between_members_as_percent_of_their_mean_size": 12.2}, "LDA against r²SCAN+rVV10": {"on_each_member's_sign": {"agree": 3, "disagree": 0}, "on_each_pair's_order": {"agree": 3, "disagree": 0}, "mean_difference": -0.188, "mean_absolute_difference_as_percent_of_the_mean_size": 8.9, "mean_absolute_difference_in_changes_between_members_as_percent_of_their_mean_size": 13.9}, "one-shot HSE06 against r²SCAN+rVV10": {"on_each_member's_sign": {"agree": 3, "disagree": 0}, "on_each_pair's_order": {"agree": 3, "disagree": 0}, "mean_difference": -0.359, "mean_absolute_difference_as_percent_of_the_mean_size": 16.9, "mean_absolute_difference_in_changes_between_members_as_percent_of_their_mean_size": 21.3}, "HSE06 against r²SCAN+rVV10": {"on_each_member's_sign": {"agree": 3, "disagree": 0}, "on_each_pair's_order": {"agree": 3, "disagree": 0}, "mean_difference": -0.363, "mean_absolute_difference_as_percent_of_the_mean_size": 17.1, "mean_absolute_difference_in_changes_between_members_as_percent_of_their_mean_size": 22.2}}}, {"quantity": "the film's energy over the compound's usual crystal, in meV per cation", "methods_and_checks": ["Single points, in VASP unless another code is named, on r²SCAN+rVV10 structures that the learned potential PET-MAD searched, at 0 K with static nuclei. One-shot HSE06 is HSE06's energy and levels on r²SCAN+rVV10's orbitals, without self-consistency. r²SCAN+rVV10's bare surface energies, as means over Wulff shapes, against 17 measured on oxides, nearly all by calorimetry on powders: 28% off on average (our mark is 25%), and 7 are too large in size; the changes between them are 79% off (mark 50%), and 37 of 49 go the right way. This missed our marks. The measurements disagree too: monoclinic ZrO2 has 3.45 J/m² by its heat of solution (Radha et al., 2009), and 1.93 by that of adsorbing water (Drazin and Castro, 2015). r²SCAN+rVV10's shifts of the outer atoms, against 18 from diffraction on TiO2, Al2O3, MgO and ZnO: 64% off on average (our mark is 40%), and 12 are too large in size; 16 of 18 have the right sign. This missed our marks. A search with twice the effort, from another seed, found a lower form, by over 0.02 J/m², in 0 of 40 bare films that keep their phase. The largest gain was 0.00 J/m², or 0% of their mean surface energy. The records give the forms so found, but a film with no such start may have missed as much."], "members": [{"member": "HfO2", "note": "A film that we count as having left this phase is 0.31 J/m² lower in r²SCAN+rVV10. Any faces with which it leaves its phase are passed over, so its faces needn't be those that it has at other thicknesses.", "r²SCAN+rVV10": 696.0, "r²SCAN": 637.9, "PBEsol": 594.7, "LDA": 661.7, "one-shot HSE06": 611.6, "HSE06": 610.8}, {"member": "ZrO2", "note": "A film that we count as having left this phase is 0.25 J/m² lower in r²SCAN+rVV10. Any faces with which it leaves its phase are passed over, so its faces needn't be those that it has at other thicknesses.", "r²SCAN+rVV10": 630.0, "r²SCAN": 574.9, "PBEsol": 543.3, "LDA": 610.0, "one-shot HSE06": 563.5, "HSE06": 562.9}, {"member": "Hf0.5Zr0.5O2", "note": "A film that we count as having left this phase is 0.29 J/m² lower in r²SCAN+rVV10. Any faces with which it leaves its phase are passed over, so its faces needn't be those that it has at other thicknesses.", "r²SCAN+rVV10": 659.2, "r²SCAN": 602.4, "PBEsol": 566.2, "LDA": 633.3, "one-shot HSE06": 584.5, "HSE06": 583.7}], "agreement": {"margin": 3.0, "all methods": {"on_each_member's_sign": {"agree": 3, "disagree": 0}, "on_each_pair's_order": {"agree": 3, "disagree": 0}}, "r²SCAN against r²SCAN+rVV10": {"on_each_member's_sign": {"agree": 3, "disagree": 0}, "on_each_pair's_order": {"agree": 3, "disagree": 0}, "mean_difference": -56.7, "mean_absolute_difference_as_percent_of_the_mean_size": 8.6, "mean_absolute_difference_in_changes_between_members_as_percent_of_their_mean_size": 4.5}, "PBEsol against r²SCAN+rVV10": {"on_each_member's_sign": {"agree": 3, "disagree": 0}, "on_each_pair's_order": {"agree": 3, "disagree": 0}, "mean_difference": -93.7, "mean_absolute_difference_as_percent_of_the_mean_size": 14.2, "mean_absolute_difference_in_changes_between_members_as_percent_of_their_mean_size": 22.1}, "LDA against r²SCAN+rVV10": {"on_each_member's_sign": {"agree": 3, "disagree": 0}, "on_each_pair's_order": {"agree": 3, "disagree": 0}, "mean_difference": -26.7, "mean_absolute_difference_as_percent_of_the_mean_size": 4.0, "mean_absolute_difference_in_changes_between_members_as_percent_of_their_mean_size": 21.7}, "one-shot HSE06 against r²SCAN+rVV10": {"on_each_member's_sign": {"agree": 3, "disagree": 0}, "on_each_pair's_order": {"agree": 3, "disagree": 0}, "mean_difference": -75.2, "mean_absolute_difference_as_percent_of_the_mean_size": 11.4, "mean_absolute_difference_in_changes_between_members_as_percent_of_their_mean_size": 27.1}, "HSE06 against r²SCAN+rVV10": {"on_each_member's_sign": {"agree": 3, "disagree": 0}, "on_each_pair's_order": {"agree": 3, "disagree": 0}, "mean_difference": -75.9, "mean_absolute_difference_as_percent_of_the_mean_size": 11.5, "mean_absolute_difference_in_changes_between_members_as_percent_of_their_mean_size": 27.4}}}, {"quantity": "the film's gap, in eV", "methods_and_checks": ["Single points, in VASP unless another code is named, on r²SCAN+rVV10 structures that the learned potential PET-MAD searched, at 0 K with static nuclei. One-shot HSE06 is HSE06's energy and levels on r²SCAN+rVV10's orbitals, without self-consistency. The crystals' ionisation energies in HSE06, one-shot or self-consistent, against 9 from photoemission on oxides and GaN: 7% off on average (our mark is 10%), and 3 are too large in size; the changes between them are 71% off (mark 50%), and 24 of 27 go the right way. This missed our marks. A search with twice the effort, from another seed, found a lower form, by over 0.02 J/m², in 0 of 40 bare films that keep their phase. The largest gain was 0.00 J/m², or 0% of their mean surface energy. The records give the forms so found, but a film with no such start may have missed as much. One-shot gaps are wider than self-consistent ones by 10% in TiO2, 32% in CeO2, and within 5% of them in our other compounds that had both."], "members": [{"member": "HfO2", "note": "A film that we count as having left this phase is 0.31 J/m² lower in r²SCAN+rVV10. Any faces with which it leaves its phase are passed over, so its faces needn't be those that it has at other thicknesses.", "r²SCAN+rVV10": 4.22, "one-shot HSE06": 5.4, "HSE06": 5.29}, {"member": "ZrO2", "note": "A film that we count as having left this phase is 0.25 J/m² lower in r²SCAN+rVV10. Any faces with which it leaves its phase are passed over, so its faces needn't be those that it has at other thicknesses.", "r²SCAN+rVV10": 3.98, "one-shot HSE06": 5.16, "HSE06": 5.05}, {"member": "Hf0.5Zr0.5O2", "note": "A film that we count as having left this phase is 0.29 J/m² lower in r²SCAN+rVV10. Any faces with which it leaves its phase are passed over, so its faces needn't be those that it has at other thicknesses.", "r²SCAN+rVV10": 4.08, "one-shot HSE06": 5.25, "HSE06": 5.14}], "agreement": {"margin": 0.05, "all methods": {"on_each_member's_sign": {"agree": 3, "disagree": 0}, "on_each_pair's_order": {"agree": 3, "disagree": 0}}, "one-shot HSE06 against r²SCAN+rVV10": {"on_each_member's_sign": {"agree": 3, "disagree": 0}, "on_each_pair's_order": {"agree": 3, "disagree": 0}, "mean_difference": 1.18, "mean_absolute_difference_as_percent_of_the_mean_size": 28.7, "mean_absolute_difference_in_changes_between_members_as_percent_of_their_mean_size": 4.2}, "HSE06 against r²SCAN+rVV10": {"on_each_member's_sign": {"agree": 3, "disagree": 0}, "on_each_pair's_order": {"agree": 3, "disagree": 0}, "mean_difference": 1.07, "mean_absolute_difference_as_percent_of_the_mean_size": 26.1, "mean_absolute_difference_in_changes_between_members_as_percent_of_their_mean_size": 4.2}}}, {"quantity": "the crystal's ionisation energy through the film's faces, as their mean, in eV", "methods_and_checks": ["Single points, in VASP unless another code is named, on r²SCAN+rVV10 structures that the learned potential PET-MAD searched, at 0 K with static nuclei. One-shot HSE06 is HSE06's energy and levels on r²SCAN+rVV10's orbitals, without self-consistency. The crystals' ionisation energies in HSE06, one-shot or self-consistent, against 9 from photoemission on oxides and GaN: 7% off on average (our mark is 10%), and 3 are too large in size; the changes between them are 71% off (mark 50%), and 24 of 27 go the right way. This missed our marks. A search with twice the effort, from another seed, found a lower form, by over 0.02 J/m², in 0 of 40 bare films that keep their phase. The largest gain was 0.00 J/m², or 0% of their mean surface energy. The records give the forms so found, but a film with no such start may have missed as much. One-shot gaps are wider than self-consistent ones by 10% in TiO2, 32% in CeO2, and within 5% of them in our other compounds that had both."], "members": [{"member": "HfO2", "note": "A film that we count as having left this phase is 0.31 J/m² lower in r²SCAN+rVV10. Any faces with which it leaves its phase are passed over, so its faces needn't be those that it has at other thicknesses.", "r²SCAN+rVV10": 7.95, "one-shot HSE06": 8.71, "HSE06": 8.71}, {"member": "ZrO2", "note": "A film that we count as having left this phase is 0.25 J/m² lower in r²SCAN+rVV10. Any faces with which it leaves its phase are passed over, so its faces needn't be those that it has at other thicknesses.", "r²SCAN+rVV10": 7.77, "one-shot HSE06": 8.52, "HSE06": 8.53}, {"member": "Hf0.5Zr0.5O2", "note": "A film that we count as having left this phase is 0.29 J/m² lower in r²SCAN+rVV10. Any faces with which it leaves its phase are passed over, so its faces needn't be those that it has at other thicknesses.", "r²SCAN+rVV10": 7.83, "one-shot HSE06": 8.58, "HSE06": 8.58}], "agreement": {"margin": 0.05, "all methods": {"on_each_member's_sign": {"agree": 3, "disagree": 0}, "on_each_pair's_order": {"agree": 2, "disagree": 0, "too_close_to_tell": 1}}, "one-shot HSE06 against r²SCAN+rVV10": {"on_each_member's_sign": {"agree": 3, "disagree": 0}, "on_each_pair's_order": {"agree": 3, "disagree": 0}, "mean_difference": 0.753, "mean_absolute_difference_as_percent_of_the_mean_size": 9.6, "mean_absolute_difference_in_changes_between_members_as_percent_of_their_mean_size": 5.6}, "HSE06 against r²SCAN+rVV10": {"on_each_member's_sign": {"agree": 3, "disagree": 0}, "on_each_pair's_order": {"agree": 2, "disagree": 0, "too_close_to_tell": 1}, "mean_difference": 0.757, "mean_absolute_difference_as_percent_of_the_mean_size": 9.6, "mean_absolute_difference_in_changes_between_members_as_percent_of_their_mean_size": 5.6}}}, {"quantity": "the mean surface stress, in N/m", "methods_and_checks": ["Single points, in VASP unless another code is named, on r²SCAN+rVV10 structures that the learned potential PET-MAD searched, at 0 K with static nuclei. One-shot HSE06 is HSE06's energy and levels on r²SCAN+rVV10's orbitals, without self-consistency. It hasn't been checked against measurements. A search with twice the effort, from another seed, found a lower form, by over 0.02 J/m², in 0 of 40 bare films that keep their phase. The largest gain was 0.00 J/m², or 0% of their mean surface energy. The records give the forms so found, but a film with no such start may have missed as much."], "members": [{"member": "HfO2", "note": "A film that we count as having left this phase is 0.31 J/m² lower in r²SCAN+rVV10. Any faces with which it leaves its phase are passed over, so its faces needn't be those that it has at other thicknesses.", "r²SCAN+rVV10": -0.85}, {"member": "ZrO2", "note": "A film that we count as having left this phase is 0.25 J/m² lower in r²SCAN+rVV10. Any faces with which it leaves its phase are passed over, so its faces needn't be those that it has at other thicknesses.", "r²SCAN+rVV10": -0.76}, {"member": "Hf0.5Zr0.5O2", "note": "A film that we count as having left this phase is 0.29 J/m² lower in r²SCAN+rVV10. Any faces with which it leaves its phase are passed over, so its faces needn't be those that it has at other thicknesses.", "r²SCAN+rVV10": -0.81}]}, {"quantity": "the polar shift in the film's middle, as a percentage of the crystal's", "methods_and_checks": ["Single points, in VASP unless another code is named, on r²SCAN+rVV10 structures that the learned potential PET-MAD searched, at 0 K with static nuclei. One-shot HSE06 is HSE06's energy and levels on r²SCAN+rVV10's orbitals, without self-consistency. It hasn't been checked against measurements. A search with twice the effort, from another seed, found a lower form, by over 0.02 J/m², in 0 of 40 bare films that keep their phase. The largest gain was 0.00 J/m², or 0% of their mean surface energy. The records give the forms so found, but a film with no such start may have missed as much."], "members": [{"member": "HfO2", "note": "A film that we count as having left this phase is 0.31 J/m² lower in r²SCAN+rVV10. Any faces with which it leaves its phase are passed over, so its faces needn't be those that it has at other thicknesses.", "r²SCAN+rVV10": 106.0}, {"member": "ZrO2", "note": "A film that we count as having left this phase is 0.25 J/m² lower in r²SCAN+rVV10. Any faces with which it leaves its phase are passed over, so its faces needn't be those that it has at other thicknesses.", "r²SCAN+rVV10": 109.0}, {"member": "Hf0.5Zr0.5O2", "note": "A film that we count as having left this phase is 0.29 J/m² lower in r²SCAN+rVV10. Any faces with which it leaves its phase are passed over, so its faces needn't be those that it has at other thicknesses.", "r²SCAN+rVV10": 107.0}]}]}